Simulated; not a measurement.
{"formula": "MgVRhIr", "space_group": "P4mm", "property": "surface energy and work function", "of": {"face": "(1 0 1)", "terminations": ["half a plane of Mg, with Ir at 0.61 Å beneath it as cut", "half a plane of Mg, with Rh at 0.62 Å beneath it as cut"]}, "method": {"name": "r²SCAN on a slab", "program": "dft", "known_error": "In our r²SCAN tests on four faces of Fe and Ni, work functions were 0.25 to 1.0 eV too low, and Fe's mean surface energy matched measurement; other magnets' are untested."}, "notes": ["The slab was started in the crystal's magnetic order, and no other was tried at the face.", "The surface stress is rough: in our test on one face of a metal, it went from 0.8 to 1.9 N/m with the mesh and the thickness.", "The moments are sizes, for each element's outermost atoms, however deep those lie. Each is within a sphere whose radius is about 0.4 of its atom's shortest bond, so a change in that bond at the face changes the value by that alone.", "The cut leaves half of one plane on each side, and a face that ends in a whole plane can have very different values.", "The slab's two sides differ, so its energy and stress are their means, and any pair of numbers is in the order of the terminations.", "The slab is bare and stoichiometric. A learned potential (PET-OMat) chose its cut and starting positions, from which r²SCAN relaxed it, with its middle held. A reconstruction may have been missed, and no other thickness was tried.", "The values leave out spin–orbit coupling.", "The remaining notes are on the crystal's structure and ground state.", "r²SCAN can give a metal moments that are too large, or that the real one lacks, and can choose the wrong order."], "caution": "Some of these results are doubtful; see the notes after them.", "values": {"mean_surface_energy_J_per_m2": 2.31, "work_function_eV": [4.21, 4.09], "mean_tensile_surface_stress_averaged_over_directions_N_per_m": 1.6, "outer_atoms_move_out_from_slab_middle_A": [{"Mg": 0.05}, {"Mg": 0.02}], "moment_within_spheres_of_topmost_atoms_μB": [{"V": 0.33}, {"V": 0.41}], "their_moment_within_spheres_in_the_crystal_μB": [{"V": 0.78}, {"V": 0.78}]}, "structure": {"cell": {"a": 2.915, "c": 6.735}, "sites": [["Mg", "1a", 0, 0, 0], ["V", "1a", 0, 0, 0.4986], ["Rh", "1b", 0.5, 0.5, 0.2663], ["Ir", "1b", 0.5, 0.5, 0.7283]], "relaxed_in": "r²SCAN", "starting_structure": "a calculated one from the Alexandria database", "slab": {"atoms": 32, "thickness_A": 10.7, "surface_cell": {"a": 2.92, "b": 14.68, "gamma": 90.0}}}, "ground_state": {"method": "r²SCAN", "program": "dft", "energy_above_hull_meV_per_atom": 35, "magnetic_order": "ferromagnetic", "kind_of_order_is_decided_in_this_method": false}, "notes_on_the_results": {"notes": ["Those differ slightly, which adds to the error of any difference between the runs, and can by itself fail a check.", "The cut breaks 9.3 Mg–Ir (2.76 Å), 9.3 Mg–Rh (2.73 Å), 9.3 V–Ir (2.58 Å), 9.3 V–Rh (2.59 Å), 4.7 Ir–Ir (2.92 Å), 4.7 Mg–Mg (2.92 Å), 4.7 Rh–Ir (3.11 Å), 4.7 Rh–Rh (2.92 Å) and 4.7 V–V (2.92 Å) bonds per nm², for the two new faces together.", "Another cut of this face gives 2.26 J/m², as the mean of its two sides.", "The remaining notes are on the crystal's structure and ground state.", "The magnetic order is undecided, since the lowest states are too close to rank with confidence."]}, "run_times": {"this_property": ["The learned potential PET-OMat, first guess at the structure, which DFT may not use (4 atoms): 10 s on 4 vCPUs (Intel Xeon).", "The learned potential PET-OMat, screening and relaxations of candidate slabs, 3 runs (at most 96 atoms): from 31 s (1 face) to 2.8 min (14 faces) on 16 vCPUs, summing to 4.0 min.", "r²SCAN relaxation in a fixed cell, 6 runs (spin-polarised, cell with vacuum): from 22 s (8 atoms, 169 k-points, 4 steps) to 4.4 min (32 atoms, 39 k-points, 6 steps) on 16 vCPUs, summing to 9.1 min.", "r²SCAN single point, 4 runs (spin-polarised): from 47 s (4 atoms, 3,610 k-points) to 2.3 min (4 atoms, 3,800 k-points) on 4 vCPUs (Intel Xeon), summing to 5.1 min.", "r²SCAN single point, 8 runs (spin-polarised): from 24 s (8 atoms, 1,900 k-points) to 2.8 min (32 atoms, 76 k-points, cell with vacuum) on 16 vCPUs (AMD EPYC), summing to 9.4 min.", "r²SCAN relaxation in a fixed cell, 2 runs (16 atoms, 78 k-points, spin-polarised, cell with vacuum, 4 steps): 5.4 to 6.0 min each on 16 vCPUs (AMD EPYC).", "Together these used 9.4 vCPU-hours.", "These runs were for 6 cuts of its faces together."]}}